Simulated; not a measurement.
{"series": "CCOH* → CCO* + H*, on the clean faces of conductors", "what_changes": "the face", "about": "These values are gathered from the members' own records, and the series may have further members that aren't given here. A pair of members is compared in the methods that have both. The methods disagree on it if two put it in opposite orders, each by more than any stated margin, and it's otherwise too close to tell if one is within that margin. Signs are counted likewise. A percentage is null where the mean size is within the margin. Agreement between methods doesn't show that they're right.", "quantities": [{"quantity": "the reaction's energy, in eV", "methods_and_checks": ["Plane-wave PAW DFT. rev-vdW-DF2 made the structures and vibrations, from starts that learned potentials proposed, and r²SCAN+rVV10, optB88-vdW and RPBE are single points on those structures. optB88-vdW is close kin to rev-vdW-DF2, so their agreement shows little, and RPBE has no dispersion, so it binds large fragments too weakly. A star marks what is adsorbed. Each fragment is alone in its cell on a clean face, where a film that grows is crowded and rough. Energies are electronic, with no zero-point energy unless they say so. Against 9 binding energies of H, O and small molecules on Ru, Rh and Ir, derived from measurements, the mean absolute error was 0.33 eV (29% of the mean size) in rev-vdW-DF2, 0.49 (43%) in r²SCAN+rVV10, 0.33 (29%) in optB88-vdW and 0.29 (25%) in RPBE. In rev-vdW-DF2, all of them were too strong. RPBE's error is mostly that of NH₃ and two alkanes, which it binds too weakly or not at all. In rev-vdW-DF2, 7 differences between them of over 0.2 eV (0.61 on average) were 25% off, and 100% had the right sign. So rev-vdW-DF2 missed our pass mark (0.2 eV and 25%, with differences under 50% off and 85% right in sign). Trends between faces are barely tested. No measured case had a halogen, a precursor or a large ligand, or was on Mo or a compound."], "members": [{"member": "Cu(111)", "rev-vdW-DF2": -1.03, "r²SCAN+rVV10": -1.11, "optB88-vdW": -1.05, "RPBE": -1.13}, {"member": "Ir(100)", "rev-vdW-DF2": -0.44, "r²SCAN+rVV10": -0.48, "optB88-vdW": -0.46, "RPBE": -0.52}, {"member": "Ir(211)", "rev-vdW-DF2": -0.12, "r²SCAN+rVV10": -0.18, "optB88-vdW": -0.14, "RPBE": -0.16}, {"member": "Rh(211)", "rev-vdW-DF2": -0.13, "r²SCAN+rVV10": -0.17, "optB88-vdW": -0.14, "RPBE": -0.16}, {"member": "Ru(0001)", "rev-vdW-DF2": -0.63, "r²SCAN+rVV10": -0.63, "optB88-vdW": -0.71, "RPBE": -0.77}, {"member": "Ru(10-11)", "rev-vdW-DF2": -0.66, "r²SCAN+rVV10": -0.7, "optB88-vdW": -0.7, "RPBE": -0.74}, {"member": "Ru(10-15)", "rev-vdW-DF2": -0.37, "r²SCAN+rVV10": -0.48, "optB88-vdW": -0.36, "RPBE": -0.28}, {"member": "RuAl(110)", "rev-vdW-DF2": -0.75, "r²SCAN+rVV10": -0.8, "optB88-vdW": -0.83, "RPBE": -0.78}, {"member": "η₂-CuAl(001)", "rev-vdW-DF2": -0.64, "r²SCAN+rVV10": -0.52, "optB88-vdW": -0.79, "RPBE": -0.85}], "agreement": {"margin": 0.05, "all methods but RPBE": {"on_each_member's_sign": {"agree": 9, "disagree": 0}, "on_each_pair's_order": {"agree": 28, "disagree": 2, "too_close_to_tell": 6}}, "all methods": {"on_each_member's_sign": {"agree": 9, "disagree": 0}, "on_each_pair's_order": {"agree": 26, "disagree": 3, "too_close_to_tell": 7}}, "r²SCAN+rVV10 against rev-vdW-DF2": {"on_each_member's_sign": {"agree": 9, "disagree": 0}, "on_each_pair's_order": {"agree": 29, "disagree": 0, "too_close_to_tell": 7}, "mean_difference": -0.0333, "mean_absolute_difference_as_percent_of_the_mean_size": 11.3, "mean_absolute_difference_in_changes_between_members_as_percent_of_their_mean_size": 19.3}, "optB88-vdW against rev-vdW-DF2": {"on_each_member's_sign": {"agree": 9, "disagree": 0}, "on_each_pair's_order": {"agree": 31, "disagree": 0, "too_close_to_tell": 5}, "mean_difference": -0.0456, "mean_absolute_difference_as_percent_of_the_mean_size": 9.0, "mean_absolute_difference_in_changes_between_members_as_percent_of_their_mean_size": 15.8}, "RPBE against rev-vdW-DF2": {"on_each_member's_sign": {"agree": 9, "disagree": 0}, "on_each_pair's_order": {"agree": 29, "disagree": 1, "too_close_to_tell": 6}, "mean_difference": -0.0689, "mean_absolute_difference_as_percent_of_the_mean_size": 16.8, "mean_absolute_difference_in_changes_between_members_as_percent_of_their_mean_size": 27.2}}}, {"quantity": "the barrier, as the rise from the reactants to the highest of them, the top and the products, in eV", "methods_and_checks": ["Plane-wave PAW DFT. rev-vdW-DF2 made the structures and vibrations, from starts that learned potentials proposed, and r²SCAN+rVV10, optB88-vdW and RPBE are single points on those structures. optB88-vdW is close kin to rev-vdW-DF2, so their agreement shows little, and RPBE has no dispersion, so it binds large fragments too weakly. A star marks what is adsorbed. Each fragment is alone in its cell on a clean face, where a film that grows is crowded and rough. Energies are electronic, with no zero-point energy unless they say so. Against 15 barriers of small molecules on Ru, Rh, Ir and NiAl, derived from measurements (three are those of functionals that match molecular beams, one of them RPBE), the mean absolute error was 0.41 eV (46% of the mean size) in rev-vdW-DF2, 0.50 (55%) in r²SCAN+rVV10, 0.35 (39%) in optB88-vdW and 0.16 (18%) in RPBE. On average rev-vdW-DF2 put the 7 from the gas 0.56 eV (77%) too low, the 5 splittings on the surface 0.29 eV (31%) too low and the 3 recombinations 0.28 eV (22%) too high. In rev-vdW-DF2, 29 differences between them of over 0.2 eV (0.87 on average) were 58% off, and 86% had the right sign. So rev-vdW-DF2 missed our pass mark (0.2 eV and 25%, with differences under 50% off and 85% right in sign). RPBE met it. Trends between faces are barely tested. No measured case had a halogen, a precursor or a large ligand, or was on Mo or a silicide."], "members": [{"member": "Cu(111)", "rev-vdW-DF2": 0.59, "r²SCAN+rVV10": 0.63, "optB88-vdW": 0.59, "RPBE": 0.67}, {"member": "Ir(100)", "rev-vdW-DF2": 1.11, "r²SCAN+rVV10": 1.17, "optB88-vdW": 1.17, "RPBE": 1.19}, {"member": "Ir(211)", "rev-vdW-DF2": 1.16, "r²SCAN+rVV10": 1.18, "optB88-vdW": 1.12, "RPBE": 1.24}, {"member": "Rh(211)", "rev-vdW-DF2": 1.08, "r²SCAN+rVV10": 1.15, "optB88-vdW": 1.12, "RPBE": 1.22}, {"member": "Ru(0001)", "rev-vdW-DF2": 1.05, "r²SCAN+rVV10": 1.14, "optB88-vdW": 1.05, "RPBE": 1.1}, {"member": "Ru(10-11)", "rev-vdW-DF2": 1.03, "r²SCAN+rVV10": 1.1, "optB88-vdW": 1.07, "RPBE": 1.15}, {"member": "Ru(10-15)", "rev-vdW-DF2": 1.12, "r²SCAN+rVV10": 1.18, "optB88-vdW": 1.12, "RPBE": 1.27}, {"member": "RuAl(110)", "rev-vdW-DF2": 0.87, "r²SCAN+rVV10": 0.95, "optB88-vdW": 0.89, "RPBE": 1.04}, {"member": "η₂-CuAl(001)", "rev-vdW-DF2": 0.67, "r²SCAN+rVV10": 0.77, "optB88-vdW": 0.7, "RPBE": 0.78}], "agreement": {"margin": 0.05, "all methods but RPBE": {"on_each_member's_sign": {"agree": 9, "disagree": 0}, "on_each_pair's_order": {"agree": 22, "disagree": 0, "too_close_to_tell": 14}}, "all methods": {"on_each_member's_sign": {"agree": 9, "disagree": 0}, "on_each_pair's_order": {"agree": 21, "disagree": 0, "too_close_to_tell": 15}}, "r²SCAN+rVV10 against rev-vdW-DF2": {"on_each_member's_sign": {"agree": 9, "disagree": 0}, "on_each_pair's_order": {"agree": 24, "disagree": 0, "too_close_to_tell": 12}, "mean_difference": 0.0656, "mean_absolute_difference_as_percent_of_the_mean_size": 6.8, "mean_absolute_difference_in_changes_between_members_as_percent_of_their_mean_size": 12.5}, "optB88-vdW against rev-vdW-DF2": {"on_each_member's_sign": {"agree": 9, "disagree": 0}, "on_each_pair's_order": {"agree": 25, "disagree": 0, "too_close_to_tell": 11}, "mean_difference": 0.0167, "mean_absolute_difference_as_percent_of_the_mean_size": 2.6, "mean_absolute_difference_in_changes_between_members_as_percent_of_their_mean_size": 15.1}, "RPBE against rev-vdW-DF2": {"on_each_member's_sign": {"agree": 9, "disagree": 0}, "on_each_pair's_order": {"agree": 26, "disagree": 0, "too_close_to_tell": 10}, "mean_difference": 0.109, "mean_absolute_difference_as_percent_of_the_mean_size": 11.3, "mean_absolute_difference_in_changes_between_members_as_percent_of_their_mean_size": 20.4}}}]}